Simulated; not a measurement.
{"molecule": "SeMe(NHMe)", "what": "The cross section and rate for the ionisation of methyl(methylamido)selenium by electrons, with its polarisability, in the gas", "formula": "C2H7NSe", "ligands": {"Me": "methyl", "NHMe": "methylamido"}, "about": "Each species is calculated as one molecule in vacuum, in its lowest form found. Molecules are chosen to fill series, and some have never been made.", "series": ["The ions of MMe(NHMe), in the gas", "The ions of Se(NHMe)X, in the gas", "The ions of SeMeX, in the gas", "The ions of SeMe₂₋ₙ(NHMe)ₙ, in the gas"], "method": {"structure": "The lowest form found of the neutral, a singlet, from starts that the learned potential OrbMol-v2 proposed. It was relaxed in ωB97X-D3(BJ), in PySCF.", "cross_section": "The binary-encounter-Bethe (BEB) model of Kim and Rudd (Phys. Rev. A 50, 3954), a formula with no fitted constant, on the binding and kinetic energies of Hartree–Fock orbitals from PySCF 2.15.1. Those are in def2-TZVP. The level with the largest share (95%) of the orbital that ωB97X-D3(BJ)'s ion lacks is moved to ωB97M-V's vertical ionisation energy, as is any that lies above that, and the others keep Hartree–Fock's energies, which are often too deep. The rates depend strongly on those levels, so they're rougher than the peak. It's the total over all the ions that a collision gives, but leaves out excitation followed by autoionisation. Orbitals of like energies are listed together. Atoms beyond Ne have that basis uncontracted, and SBKJC core potentials, after Huo and Kim (Chem. Phys. Lett. 319, 576). Ionisation from those cores is left out.", "on_G₀W₀'s_levels": "The same sum, on ωB97X-D3(BJ)'s orbitals in that basis, with their binding energies from PySCF's G₀W₀ (density-fitted, by analytic continuation), and with no level moved. Each estimates a band of the photoelectron spectrum, without spin–orbit coupling, though beyond about 20 eV a real band often breaks up into satellites. Levels that DFT puts deeper than 40 eV only keep DFT's energies, and are marked so. A level's make-up is Löwdin's, in the free atoms' orbitals.", "dipole_and_polarisability": "ωB97M-V without its VV10 term, in PySCF, with all electrons in x2c-TZVPPall and diffuse functions. The polarisability is the electronic part alone, from the dipole in small static fields."}, "checks_against_measurements": ["On 13 measured peak cross sections of main-group molecules (etchants, CO2 and halides of Si, Ga, Ge and Sn), BEB on Hartree–Fock's levels is off by a mean of 1.54 Å² (20.6%), and it misses the limits that were set beforehand (20% in values, 50% in their differences, and 85% of those with the right sign). Its mean signed error is -9.8%, and its largest is 3.71 Å². Its differences between related molecules are 38% off, and 10 of the 11 that are clearly not zero have the right sign. On those 13, BEB on G₀W₀'s levels is off by 22.7%, and misses the limits too. On 7 more (alcohols, oxides of nitrogen and C2H2), which are too few to judge, the two are off by 12.5% and 20.6%, or 16.1% and 19.5% with a rough value for SiMe4.", "The rates, and the cross sections away from the peak, aren't checked.", "On 240 measured photoelectron bands up to 20 eV, of 50 small closed-shell molecules with no metal (matched in order), G₀W₀ is off by a mean of 0.24 eV (1.6%) and at most 1.0 eV, which passes the limit of 3% that was set beforehand. On 58 measured first bands of closed shells, many with heavy atoms, G₀W₀ is off by a mean of 0.15 eV (1.3%) and at most 0.5 eV, which passes the limit of 3% that was set beforehand. Radicals' aren't checked.", "On 16 measured polarisabilities (of hydrides, halides, three metallocenes and OsO4), ωB97M-V is off by a mean of 0.31 Å³ (3.6%), which passes the limit of 6% that was set beforehand, as do its trends. It had no case like this one, so this counts as unchecked."], "vertical_ionisation_energy_eV": {"ωB97M-V": 8.47, "PBE0-D3(BJ)": 8.38, "r²SCAN-D4": 8.34, "B2GP-PLYP-D3(BJ)": 8.45, "CCSD(T)": 8.54}, "Hartree–Fock_orbitals_[binding_eV,kinetic_eV,electrons]": [[8.8, 18.3, 2, "moved to the ionisation energy"], [10.3, 40.3, 2], [11.9, 26.9, 2], [13.9, 30.3, 2], [15.3, 28.8, 2], [15.6, 31.8, 2], [15.9, 26.2, 2], [16.6, 25.3, 2], [17.6, 31.9, 2], [22.2, 27.0, 2], [24.8, 35.4, 2], [27.1, 28.2, 2], [32.4, 43.7, 2], [306.1, 435.9, 4], [423.6, 602.0, 2]], "BEB_cross_section_Å²": {"10 eV": 0.42, "12 eV": 1.14, "15 eV": 2.43, "20 eV": 5.04, "30 eV": 8.79, "50 eV": 11.8, "70 eV": 12.3, "100 eV": 11.8, "200 eV": 9.12, "500 eV": 5.26, "1000 eV": 3.16}, "its_peak": {"eV": 70, "Å²": 12.3}, "BEB_rate_coefficient_for_Maxwellian_electrons_m³_per_s": {"kT = 2 eV": {"value": 5.7e-16, "with_the_methods'_highest_and_lowest_ionisation_energies": [5.5e-16, 6.1e-16]}, "kT = 3 eV": {"value": 3.7e-15, "with_the_methods'_highest_and_lowest_ionisation_energies": [3.6e-15, 3.8e-15]}, "kT = 5 eV": {"value": 2e-14, "with_the_methods'_highest_and_lowest_ionisation_energies": [2e-14, 2e-14]}, "kT = 10 eV": {"value": 9.2e-14, "with_the_methods'_highest_and_lowest_ionisation_energies": [9.2e-14, 9.3e-14]}}, "on_G₀W₀'s_levels": {"G₀W₀_levels_[binding_eV,kinetic_eV,electrons,make-up]": [[8.5, 18.9, 2, "92% Se 4p"], [9.4, 43.1, 2, "66% N 2p"], [11.4, 26.8, 2, "46% Se 4p"], [13.2, 30.1, 2, "40% C 2p, 27% H 1s"], [14.4, 28.6, 2, "56% C 2p, 36% H 1s"], [14.5, 31.8, 2, "46% C 2p, 24% H 1s"], [14.9, 27.3, 2, "52% C 2p, 28% H 1s"], [15.5, 26.3, 2, "50% C 2p, 26% H 1s"], [16.3, 32.2, 2, "35% N 2p, 31% C 2p"], [19.9, 29.8, 2, "29% Se 4s, 22% H 1s"], [22.1, 35.8, 2, "37% C 2s, 32% H 1s"], [23.8, 28.2, 2, "38% C 2s, 25% Se 4s"], [27.8, 43.2, 2, "47% N 2s"], [280.0, 435.5, 4, "99% C 1s", "DFT's"], [392.3, 601.5, 2, "100% N 1s", "DFT's"]], "BEB_cross_section_Å²": {"10 eV": 0.462, "12 eV": 1.29, "15 eV": 2.76, "20 eV": 5.78, "30 eV": 9.94, "50 eV": 13.1, "70 eV": 13.5, "100 eV": 12.9, "200 eV": 9.93, "500 eV": 5.69, "1000 eV": 3.42}, "its_peak": {"eV": 68, "Å²": 13.5}, "BEB_rate_coefficient_for_Maxwellian_electrons_m³_per_s": {"kT = 2 eV": 6.4e-16, "kT = 3 eV": 4.1e-15, "kT = 5 eV": 2.3e-14, "kT = 10 eV": 1e-13}, "agreement": "Its first level, at 8.54 eV, is 1% above ωB97M-V's vertical ionisation energy. Its peak is 10% above that on Hartree–Fock's levels, and its rate at kT = 3 eV is 13% above theirs."}, "in_ωB97M-V": {"dipole_moment_D": 2.06, "mean_polarisability_Å³": 9.61}, "atoms_in_ωB97X-D3(BJ)_Å": "Se 0.000 0.000 0.000; C -0.519 1.206 1.436; H -0.206 2.228 1.228; H -0.007 0.853 2.333; H -1.596 1.160 1.600; C -0.714 2.005 -1.822; N -0.984 0.635 -1.407; H -1.293 2.224 -2.724; H 0.346 2.098 -2.063; H -0.961 2.759 -1.063; H -1.969 0.472 -1.248", "run_times": ["ωB97X-D3(BJ) relaxations of a neutral species, with its vibrations, and its single points in four functionals and with spin–orbit coupling, and its ions at that structure, its Hartree–Fock orbitals and its dipole in small fields, in PySCF (11 atoms): 668 s on 4 vCPUs (AMD EPYC).", "ωB97X-D3(BJ) single points of a neutral and its cation, with the neutral's Hartree–Fock orbitals and G0W0 levels, in PySCF (11 atoms): 35 s on 4 vCPUs (Intel Xeon)."]}